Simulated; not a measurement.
{"title": "Te (adatom) + Ge (top layer) → Te (top layer) + Ge (adatom), on Si(001)-2×1, with its top layer of Ge, with its path", "sort": "an adatom's exchange into the top layer", "process": "epitaxy on Si from the vapour, or its doping, pretreatment or contamination", "equation": "Te (adatom) + Ge (top layer) → Te (top layer) + Ge (adatom)", "surface": "Si(001)-2×1, with its top layer of Ge: rows of dimers, eight to a cell. It is clean. Before the step it holds one adatom, in the lowest place that was found outside the top layer. The displaced atom ends wherever the lowest path that was found leaves it, which needn't be its own lowest place.", "series": [{"series": "an adatom's exchange into the top layer, as the dopant changes (crystal: Si; face: (001)-2×1; cover: none; top layers: with its top layer of Ge)", "what_changes": "the dopant", "here": "Te"}, {"series": "an adatom's exchange into the top layer, as the top layers change (dopant: Te; crystal: Si; face: (001)-2×1; cover: none)", "what_changes": "the top layers", "here": "with its top layer of Ge"}], "method": {"slab": "The slab has 7 atomic layers, and was built at the bulk's r²SCAN+rVV10 lattice constants. Its lowest two layers are held, as is the underside's ending of H. The top's reconstruction and cover were chosen, and weren't tested against others. For this record DFT relaxed all but the 64 held atoms of the slab's 145 (Ge₁₆Si₉₆H₃₂Te), in a periodic cell of 15.37 by 15.37 Å at 90° (2.36 nm²) that is 25 Å high.", "dft": "Plane-wave PAW DFT in our DFT code, with a cutoff of 510 eV (around which the plane waves fade out), the single k-point (0.25, 0.25), Gaussian smearing of 0.02 eV and a dipole correction. Structures were converged on r²SCAN+rVV10's own forces, to 0.03 eV/Å unless a doubt says otherwise, by our optimiser, in which a learned potential only chooses the next point. Each energy is then a single point with a search for lower electronic states, magnetic ones included. The values in HSE06-D3(BJ), rev-vdW-DF2 and RPBE are such single points on r²SCAN+rVV10's structures, and not those methods' own minima or saddles. RPBE has no dispersion term, so can put a state that dispersion binds, as it does a large adsorbed molecule, far too high.", "search": "Paths were searched with the potential PET-MAD (PET-MAD-S 1.6, learned from r²SCAN without spin), with D3(BJ) added. It relaxed 32 chains of images to 8 given ends, and found 32 paths, repeats included. 6 of the lowest paths were then tried in DFT. The record gives one that runs downhill from the gas if there is one, and otherwise the lowest, preferring those without side reactions. Each saddle has a negative curvature in DFT, and was followed down on both sides. A lower path, or another reaction altogether, may exist.", "zero_point_terms": "They are harmonic, from the vibrations of 5 atoms at and around the reacting bonds, with all the others held. Each is for r²SCAN+rVV10's own states, and needn't suit a method whose value is between others. ", "warnings": "The optimiser's points go through the program's interface for dynamics, which can warn of a trajectory's energy whenever the search jumps to an unrelated structure. A real change of electronic state at a given structure shows against its single point, and is then listed as a doubt."}, "known_errors": ["This sort of step hasn't been checked against measurements. Where 17 of our saddles' energies from the gas were set against experiments, mostly for small molecules on silicon and metals, r²SCAN+rVV10 was off by 0.38 eV on average (70% of their mean size), and too low in 16. On the same structures the error was 0.30 eV (55%) in rev-vdW-DF2, 0.28 eV (51%) in RPBE.", "In 94 random steps of this kind, a second search with two to four times the tries found a path more than 0.1 eV lower, or one with no barrier, in 6, where barriers averaged 1.0 eV. Six slower ones hadn't ended, and neither search can find a mechanism that wasn't among its routes.", "On our structures, mostly of non-metals, VASP's single points repeated 133 of r²SCAN+rVV10's barriers to 0.008 eV on average (1% of their mean size), and 159 reaction energies to 0.012 eV (1%). A finer k-mesh moved such values by under 0.01 eV on average (under 1%), and by 0.17 eV at most.", "Energies are electronic ones, extrapolated to no smearing, with no zero-point, thermal or entropy terms and no spin–orbit coupling. They hold for this slab and coverage, and the slab's size wasn't varied for this case."], "reacting_bonds": {"site_and_mechanism": "the Te adatom takes a top Ge atom's place, and pushes it out onto the surface"}, "outcome": "5 saddles were found on the path.", "values": [{"quantity": "barrier", "definition": "The energy of saddle 2 less that of the surface before the step. It's the path's largest rise from a minimum to a later saddle. In HSE06-D3(BJ), another of the path's saddles or minima gives a larger value, which is the one given.", "eV": {"r²SCAN+rVV10": 1.12, "HSE06-D3(BJ)": 1.04, "rev-vdW-DF2": 0.74, "RPBE": 0.92}, "agreement": "The slab's 3 methods with dispersion span 0.38 eV, or 34% of r²SCAN+rVV10's value.", "zero_point_term_to_add_eV": {"r²SCAN+rVV10": -0.03}}, {"quantity": "reverse barrier", "definition": "The energy of saddle 2 less that of the path's end. It's the largest such rise on the way back from the path's end. In HSE06-D3(BJ), another of the path's saddles or minima gives a larger value, which is the one given.", "eV": {"r²SCAN+rVV10": 1.39, "HSE06-D3(BJ)": 1.37, "rev-vdW-DF2": 1.22, "RPBE": 1.22}, "agreement": "The slab's 3 methods with dispersion span 0.17 eV, or 12% of r²SCAN+rVV10's value.", "zero_point_term_to_add_eV": {"r²SCAN+rVV10": -0.01}}, {"quantity": "reaction energy", "definition": "The energy of the path's end less that of the surface before the step. It's negative where the step releases energy. The product is the minimum in which this path ends, and may not be the lowest.", "eV": {"r²SCAN+rVV10": -0.28, "HSE06-D3(BJ)": -0.33, "rev-vdW-DF2": -0.47, "RPBE": -0.29}, "agreement": "The slab's 3 methods with dispersion agree on the sign, and span 0.19 eV, or 68% of r²SCAN+rVV10's value. RPBE, without dispersion, has the same sign as r²SCAN+rVV10.", "zero_point_term_to_add_eV": {"r²SCAN+rVV10": -0.01}}], "rate_constants": {"about": "log₁₀ of rates in s⁻¹ over one saddle at one site, by harmonic transition-state theory. Each takes its method's energies, and r²SCAN+rVV10's quantum vibrations of the atoms that the zero-point terms cover, with those under 50 cm⁻¹ raised to that. The spread is that of the methods with dispersion. It isn't the whole error, since tunnelling, other paths, anharmonic motion and the other atoms' entropy are left out. None is given where a barrier is too low for the theory, or from a molecule that the method binds by under 3kT. They haven't been checked against measurements, and aren't rates of growth or etching.", "tables": [{"of": "From the surface before the step over saddle 2. In HSE06-D3(BJ) another saddle or minimum gives a larger rise, so there the step is probably slower.", "rates": [{"celsius": 400, "log10_per_second": {"r²SCAN+rVV10": 4.5, "HSE06-D3(BJ)": 5.9, "rev-vdW-DF2": 7.3, "RPBE": 6.0}, "spread_in_decades": 2.8}, {"celsius": 600, "log10_per_second": {"r²SCAN+rVV10": 6.4, "HSE06-D3(BJ)": 7.5, "rev-vdW-DF2": 8.6, "RPBE": 7.6}, "spread_in_decades": 2.2}, {"celsius": 800, "log10_per_second": {"r²SCAN+rVV10": 7.6, "HSE06-D3(BJ)": 8.5, "rev-vdW-DF2": 9.4, "RPBE": 8.6}, "spread_in_decades": 1.8}, {"celsius": 1000, "log10_per_second": {"r²SCAN+rVV10": 8.5, "HSE06-D3(BJ)": 9.2, "rev-vdW-DF2": 9.9, "RPBE": 9.2}, "spread_in_decades": 1.4}]}, {"of": "Backwards from the path's end over saddle 2. In HSE06-D3(BJ) another saddle or minimum gives a larger rise, so there the step is probably slower. ", "rates": [{"celsius": 400, "log10_per_second": {"r²SCAN+rVV10": 2.5, "HSE06-D3(BJ)": 3.4, "rev-vdW-DF2": 3.8, "RPBE": 3.8}, "spread_in_decades": 1.3}, {"celsius": 600, "log10_per_second": {"r²SCAN+rVV10": 4.8, "HSE06-D3(BJ)": 5.5, "rev-vdW-DF2": 5.9, "RPBE": 5.8}, "spread_in_decades": 1.1}, {"celsius": 800, "log10_per_second": {"r²SCAN+rVV10": 6.3, "HSE06-D3(BJ)": 6.9, "rev-vdW-DF2": 7.2, "RPBE": 7.2}, "spread_in_decades": 0.9}, {"celsius": 1000, "log10_per_second": {"r²SCAN+rVV10": 7.4, "HSE06-D3(BJ)": 7.9, "rev-vdW-DF2": 8.1, "RPBE": 8.1}, "spread_in_decades": 0.7}]}]}, "notes": ["In rev-vdW-DF2 the atoms' moments differ much from r²SCAN+rVV10's in saddle 3."], "states": {"about": "All of these are r²SCAN+rVV10's, unless a key names another method. An atom's number is its place in the cell, and a bonded neighbour is any atom within about 1.3 times the sum of the covalent radii, which at a saddle can be a mere contact. Energies count from the surface before the step, with any arriving gas far away. An imaginary wavenumber is from DFT's curvature along a direction that the optimiser's model gave, so its size is a lower limit. Bader's charges are left out where their basins were doubtful, and on a slab with covalent bonds between like atoms, where their signs can mislead. Löwdin's are on another scale, and are too positive by the electrons that their orbitals miss, as their mean shows. Atoms' moments are Hirshfeld's. A slab's gap and edges are those of the whole thin slab at its k-points, surface states and underside included, so they aren't the material's own. Those points omit Γ, so they can overstate even the slab's gap, and serve only to compare states. The dipole is the whole cell's, and is positive where its positive end is on top.", "in_order": [{"state": "the surface before the step", "is": "a minimum", "energy_eV": 0.0, "bonded_neighbours_Å": {"Ge11": "Si23 2.38, Si27 2.38, Ge12 2.48, Te145 2.62", "Te145": "Ge12 2.57, Ge11 2.62"}, "loewdin_charges_e": {"Ge11": 0.0, "Te145": -0.01, "mean of all atoms": 0.04}, "gap_eV": {"r²SCAN+rVV10": 0.81, "HSE06-D3(BJ)": 1.19}, "band_edges_from_the_vacuum_eV": {"r²SCAN+rVV10": {"highest_filled": -5.31, "lowest_empty": -4.5}, "HSE06-D3(BJ)": {"highest_filled": -5.44, "lowest_empty": -4.25}}, "dipole_e_Å": -0.12}, {"state": "the path's start", "is": "a minimum", "energy_eV": 0.0}, {"state": "saddle 1", "is": "a saddle", "energy_eV": 1.06, "imaginary_wavenumber_per_cm": 52, "bonded_neighbours_Å": {"Ge11": "Si23 2.40, Si27 2.53, Te145 2.59", "Te145": "Ge11 2.59, Ge12 2.62, Si27 3.14"}, "loewdin_charges_e": {"Ge11": -0.04, "Te145": 0.22, "mean of all atoms": 0.04}, "gap_eV": {"r²SCAN+rVV10": 0.53, "HSE06-D3(BJ)": 0.81}, "dipole_e_Å": -0.09, "other_bonds_since_the_reactants": "Si27–Te145 formed, and Ge11–Ge12 parted"}, {"state": "intermediate 1", "is": "a minimum", "energy_eV": 1.03, "other_bonds_since_the_reactants": "Si27–Te145 formed, and Ge11–Ge12 parted"}, {"state": "saddle 2", "is": "a saddle", "energy_eV": 1.12, "imaginary_wavenumber_per_cm": 59, "bonded_neighbours_Å": {"Ge11": "Si23 2.36, Te145 2.62", "Te145": "Ge11 2.62, Ge12 2.68, Si27 2.74"}, "loewdin_charges_e": {"Ge11": 0.04, "Te145": 0.25, "mean of all atoms": 0.04}, "gap_eV": {"r²SCAN+rVV10": 0.75, "HSE06-D3(BJ)": 1.14}, "dipole_e_Å": -0.06, "other_bonds_since_the_reactants": "Si27–Te145 formed, and Ge11–Ge12 and Ge11–Si27 parted"}, {"state": "intermediate 2", "is": "a minimum", "energy_eV": 0.86, "other_bonds_since_the_reactants": "Ge7–Ge11 and Si27–Te145 formed, and Ge11–Ge12 and Ge11–Si27 parted"}, {"state": "saddle 3", "is": "a saddle", "energy_eV": 0.96, "imaginary_wavenumber_per_cm": 21, "bonded_neighbours_Å": {"Ge11": "Si23 2.43, Ge7 2.51, Te145 2.77", "Te145": "Si27 2.69, Ge12 2.74, Ge11 2.77"}, "loewdin_charges_e": {"Ge11": 0.01, "Te145": 0.23, "mean of all atoms": 0.04}, "moments_muB": {"cell": 0.0, "Ge8": -0.42, "Si23": 0.19}, "gap_eV": {"r²SCAN+rVV10": 0.48, "HSE06-D3(BJ)": 0.73}, "dipole_e_Å": -0.07, "other_bonds_since_the_reactants": "Ge7–Ge11 and Si27–Te145 formed, and Ge11–Ge12 and Ge11–Si27 parted"}, {"state": "intermediate 3", "is": "a minimum", "energy_eV": 0.06, "other_bonds_since_the_reactants": "Ge7–Ge11, Ge7–Si20, Ge7–Si24, Ge11–Si19, Si23–Te145 and Si27–Te145 formed, and Ge7–Si19, Ge7–Si23, Ge11–Ge12, Ge11–Si27 and Ge11–Te145 parted"}, {"state": "saddle 4", "is": "a saddle", "energy_eV": 0.88, "imaginary_wavenumber_per_cm": 54, "bonded_neighbours_Å": {"Ge11": "Ge7 2.40, Ge6 2.64", "Te145": "Si23 2.58, Si27 2.61, Ge12 2.87"}, "loewdin_charges_e": {"Ge11": 0.28, "Te145": 0.18, "mean of all atoms": 0.04}, "gap_eV": {"r²SCAN+rVV10": 0.59, "HSE06-D3(BJ)": 0.92}, "dipole_e_Å": -0.09, "other_bonds_since_the_reactants": "Ge6–Ge11, Ge7–Ge11, Si23–Te145 and Si27–Te145 formed, and Ge11–Ge12, Ge11–Si23, Ge11–Si27 and Ge11–Te145 parted"}, {"state": "intermediate 4", "is": "a minimum", "energy_eV": 0.06, "other_bonds_since_the_reactants": "Ge6–Ge11, Ge11–Si18, Ge11–Si22, Si23–Te145 and Si27–Te145 formed, and Ge11–Ge12, Ge11–Si23, Ge11–Si27 and Ge11–Te145 parted"}, {"state": "saddle 5", "is": "a saddle", "energy_eV": 0.16, "imaginary_wavenumber_per_cm": 66, "bonded_neighbours_Å": {"Ge11": "Ge6 2.31, Si22 2.54", "Te145": "Si23 2.59, Si27 2.59, Ge12 2.85"}, "loewdin_charges_e": {"Ge11": 0.15, "Te145": 0.2, "mean of all atoms": 0.04}, "gap_eV": {"r²SCAN+rVV10": 0.94, "HSE06-D3(BJ)": 1.32}, "dipole_e_Å": -0.07, "other_bonds_since_the_reactants": "Ge6–Ge11, Ge11–Si22, Si23–Te145 and Si27–Te145 formed, and Ge11–Ge12, Ge11–Si23, Ge11–Si27 and Ge11–Te145 parted"}, {"state": "the path's end", "is": "a minimum", "energy_eV": -0.28, "bonded_neighbours_Å": {"Ge11": "Ge6 2.46, Ge10 2.58, Si22 2.49", "Te145": "Si27 2.59, Si23 2.59, Ge12 2.85"}, "loewdin_charges_e": {"Ge11": 0.07, "Te145": 0.2, "mean of all atoms": 0.04}, "gap_eV": {"r²SCAN+rVV10": 0.73, "HSE06-D3(BJ)": 1.08}, "dipole_e_Å": -0.06, "other_bonds_since_the_reactants": "Ge6–Ge11, Ge10–Ge11, Ge11–Si22, Si23–Te145 and Si27–Te145 formed, and Ge11–Ge12, Ge11–Si23, Ge11–Si27 and Ge11–Te145 parted"}]}, "structures": {"about": "Positions in Å of the reacting groups and the atoms that hold them, with the vacuum along +z. The slab is periodic in its plane, so two bonded atoms may be printed a cell apart. The minima and saddles are r²SCAN+rVV10's.", "the path's start": "Ge6 2.91 3.85 14.60; Ge7 8.14 3.84 15.46; Ge10 3.32 7.69 15.41; Ge11 8.28 7.69 14.84; Ge12 10.76 7.69 14.87; Si22 3.78 5.90 13.79; Si23 7.77 5.60 13.80; Si27 7.77 9.77 13.80; Te145 9.53 7.69 17.14", "saddle 1": "Ge6 2.90 3.85 14.60; Ge7 8.18 3.89 15.37; Ge10 3.34 7.67 15.41; Ge11 7.18 7.63 15.09; Ge12 11.83 7.63 15.32; Si22 3.78 5.89 13.78; Si23 7.71 5.69 13.76; Si27 7.76 9.75 13.85; Te145 9.44 8.36 16.10", "saddle 2": "Ge6 2.90 3.83 14.60; Ge7 8.14 3.92 15.39; Ge10 3.33 7.64 15.42; Ge11 6.85 7.05 15.36; Ge12 11.51 7.74 15.37; Si22 3.77 5.87 13.77; Si23 7.70 5.66 13.65; Si27 7.89 9.79 13.91; Te145 9.00 8.42 16.00", "saddle 3": "Ge6 2.91 3.84 14.60; Ge7 8.50 3.86 15.20; Ge10 3.33 7.66 15.40; Ge11 7.01 5.75 15.94; Ge12 11.36 7.73 15.45; Si22 3.77 5.88 13.77; Si23 7.67 5.66 13.60; Si27 7.84 9.70 13.82; Te145 8.64 7.97 15.71", "saddle 4": "Ge6 3.55 3.85 14.84; Ge7 8.49 3.83 15.15; Ge10 3.34 7.67 15.36; Ge11 6.12 3.89 15.46; Ge12 11.05 7.64 15.42; Si22 3.79 5.93 13.69; Si23 7.72 5.70 13.66; Si27 7.79 9.75 13.74; Te145 8.18 7.67 15.26", "saddle 5": "Ge6 2.69 3.76 15.15; Ge7 8.18 3.88 15.38; Ge10 3.36 7.68 15.40; Ge11 4.88 4.36 15.52; Ge12 11.00 7.67 15.43; Si22 3.80 5.87 13.78; Si23 7.77 5.63 13.72; Si27 7.80 9.76 13.73; Te145 8.15 7.69 15.25", "the path's end": "Ge6 2.99 3.92 15.07; Ge7 8.16 3.87 15.38; Ge10 3.21 7.62 15.23; Ge11 4.60 5.57 15.94; Ge12 11.00 7.68 15.43; Si22 3.80 5.83 13.60; Si23 7.77 5.62 13.72; Si27 7.81 9.76 13.74; Te145 8.16 7.69 15.25"}, "run_times": ["relaxations with the learned potential PET-MAD and D3(BJ), 5 runs (145 atoms): 50 to 118 s each on 8 vCPUs (AMD EPYC, Intel Xeon).", "r²SCAN+rVV10 relaxation in our DFT code, with the learned potential PET-MAD choosing the steps, 10 runs (145 atoms): 64 to 217 s each on 16 vCPUs (AMD EPYC, Intel Xeon).", "r²SCAN+rVV10 single point in our DFT code, with a search for lower electronic states, 32 runs (145 atoms): 110 to 433 s each on 16 vCPUs (AMD EPYC, Intel Xeon).", "search for the step's paths with the learned potential PET-MAD and D3(BJ) (145 atoms): 7,386 s on 16 vCPUs (AMD EPYC).", "r²SCAN+rVV10 search for saddles and their ends in our DFT code, with the learned potential PET-MAD choosing the steps, 2 runs (145 atoms): 5,946 to 12,143 s each on 16 vCPUs (AMD EPYC).", "rev-vdW-DF2 single point in our DFT code, with a search for lower electronic states (145 atoms): 126 s on 16 vCPUs (AMD EPYC).", "RPBE single point in our DFT code, with a search for lower electronic states (145 atoms): 94 s on 16 vCPUs (AMD EPYC).", "HSE06-D3(BJ) single point in our DFT code, with a search for lower electronic states (145 atoms): 25 s on one H200.", "rev-vdW-DF2 single points on 6 structures in our DFT code, with a search for lower electronic states (145 atoms): 942 s on 16 vCPUs (Intel Xeon).", "RPBE single points on 6 structures in our DFT code, with a search for lower electronic states (145 atoms): 880 s on 16 vCPUs (AMD EPYC).", "HSE06-D3(BJ) single points on 6 structures in our DFT code, with a search for lower electronic states (145 atoms): 193 s on one H200.", "r²SCAN+rVV10 force constants by finite differences in our DFT code, 7 runs (145 atoms): 480 to 1,846 s each on 16 vCPUs (AMD EPYC, Intel Xeon)."]}